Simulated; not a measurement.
{"step": "SiH3OC(CH3)(CHC(CH3)(O))* → SiH2OC(CH3)(CHC(CH3)(O))* + H*", "face": "Ru(10-11)", "about": "Part of a network of reactions for the thermal atomic layer deposition of Ru on itself. The slab was cut from the crystal at rev-vdW-DF2's lattice (a = 2.711, c = 4.276 Å), and is 6.5 Å thick, with its lowest 50% of atoms held. In rev-vdW-DF2 its surface energy is 10% above that of the lowest face that was tried, (0001). In rev-vdW-DF2's tests of this slab with Cl, CO and an adatom, a finer k-mesh than the energies' moved an energy of adsorption by up to 0.02 eV (1.0%), a wider cell (where the site was the same) by 0.008 eV (0.4%), and more held layers by 0.09 eV (4.8%), where the percentages are of those energies' mean size.", "method": "Plane-wave PAW DFT in our DFT code. rev-vdW-DF2 made the structures and vibrations, from starts that learned potentials proposed, and r²SCAN+rVV10, optB88-vdW and RPBE are single points on those structures. optB88-vdW is close kin to rev-vdW-DF2, so their agreement shows little, and RPBE has no dispersion, so it binds large fragments too weakly. A star marks what is adsorbed. Each fragment is alone in its cell on a clean face, where a film that grows is crowded and rough. Energies are electronic, with no zero-point energy unless they say so. The slab is Ru56, with its lowest 28 atoms held, in a cell of 0.93 nm² by 27.5 Å, with a dipole correction. Its k-mesh is 2×2 shifted for structures and 3×3 for energies, which are extrapolated from a Gaussian smearing of 0.2 eV. Each energy had a search for lower electronic states. rev-vdW-DF2's also tested for a magnet, and the other methods have spin only where it found one. Wavenumbers are with the slab held still, so by the reduced mass the stretch of a bond to one of its atoms is too low, by up to about half where that atom is much the lighter. Reactants and products are each at their lowest found, and apart, from runs that aren't among those timed here. For a metal complex that any cycle doses, a whole silane, H2, O2, O3 and N2O, that is only among the forms in which it lands from the gas. Free molecules and solids were relaxed in rev-vdW-DF2 too, in cells and meshes of their own, and each method has one cutoff for them and the slab. Atoms count as bonded within 1.22 times the sum of their covalent radii plus 0.1 Å, and hollows of different stacking aren't told apart.", "search": "The learned potential PET-MAD began 18 scans and 40 guesses with the bonds half made, and refined the lowest, which it also tried at 24 other places. Another learned potential climbed from 32 copies of the lowest tops. DFT tried 4 of the lowest paths, and a lower one may exist. Moves between sites and conformers are taken to be faster than the step. One calculator jumped between all these structures, which is the likely cause of any warning on its trajectory's energy.", "known_errors": ["Against 15 barriers of small molecules on Ru, Rh, Ir and NiAl, derived from measurements (three are those of functionals that match molecular beams, one of them RPBE), the mean absolute error was 0.41 eV (46% of the mean size) in rev-vdW-DF2, 0.50 (55%) in r²SCAN+rVV10, 0.35 (39%) in optB88-vdW and 0.16 (18%) in RPBE. On average rev-vdW-DF2 put the 7 from the gas 0.56 eV (77%) too low, the 5 splittings on the surface 0.29 eV (31%) too low and the 3 recombinations 0.28 eV (22%) too high. In rev-vdW-DF2, 29 differences between them of over 0.2 eV (0.87 on average) were 58% off, and 86% had the right sign. So rev-vdW-DF2 missed our pass mark (0.2 eV and 25%, with differences under 50% off and 85% right in sign). RPBE met it. Trends between faces are barely tested. No measured case had a halogen, a precursor or a large ligand, or was on Mo or a silicide.", "A random 162 steps were searched again on PET-MAD alone, about three times as hard and from another seed. In rev-vdW-DF2 its top was over 0.1 eV lower (about 14% of a typical barrier) in 24, and that much higher in 11. Only 10 of the lower ones were converged saddles that lead to the products, and those were at most 0.5 eV lower.", "As a test of the program alone, VASP made r²SCAN+rVV10 single points on the same structures for 1099 steps of smaller fragments without spin. Its barriers differed from our DFT code's by a mean 0.004 eV (0.6% of their mean size), and by at most 0.03."], "outcome": "On the lowest proposed path DFT found no saddle, and its start relaxed straight to the products. The top is no stationary point: DFT relaxed it with its reacting coordinates held where PET-MAD's path was highest, and with springs on any other bond within the adsorbate that was about to part. Its distances from the slab were held too, as a first relaxation slid away from that point or was otherwise unsound.", "reaction_energy_eV": {"rev-vdW-DF2": -3.21, "r²SCAN+rVV10": -3.65, "optB88-vdW": -2.86, "RPBE": -1.88, "range": "1.77 eV, 61% of their mean size (0.79 eV without RPBE)", "signs": "agree"}, "in_rev-vdW-DF2": {"apart": {"SiH3OC(CH3)(CHC(CH3)(O))*": "O to 1 Ru", "SiH2OC(CH3)(CHC(CH3)(O))*": "C to 1 Ru (×3); O to 2 Ru; O to 1 Ru; Si to 3 Ru; H to 1 Ru", "H*": "H to 3 Ru"}, "along_the_path": {"top": {"eV_against_the_top_on_the_structures_mesh": 0.0, "parting_Si15–H16_Å": 1.48, "bonded": "O to 1 Ru"}, "after": {"eV_against_the_top_on_the_structures_mesh": -1.98, "parting_Si15–H16_Å": 2.88, "bonded": "O to 1 Ru; C to 1 Ru; H to 1 Ru; Si to 1 Ru; H to 3 Ru"}}, "at_the_top": {"bonds_to_the_slab_Å": {"O6–Ru(s)": [2.06]}, "own_bonds_Å": {"C1–C5": 1.5, "C5–O6": 1.27, "C5–C7": 1.43, "C7–C9": 1.37, "C9–C10": 1.49, "C9–O14": 1.35, "O14–Si15": 1.68, "Si15–H16": 1.48, "Si15–H17": 1.49, "Si15–H18": 1.48}, "bader_charge_e": -0.05, "bader_charges_e": {"C1": 0.02, "C5": 0.8, "O6": -1.1, "C7": -0.04, "C9": 0.55, "C10": -0.0, "O14": -1.36, "Si15": 2.8}, "work_function_eV": {"clean": 5.2, "with_it": 3.52}, "d_band_centre_of_the_bonded_atoms_when_clean_eV": -1.37, "largest_move_of_a_slab_atom_Å": 0.1, "wavenumbers_cm-1": "65i 19 25 37 49 75 99 112 128 166 189 201 211 239 339 375 497 533 592 604 669 676 719 813 845 915 923 936 977 993 999 1006 1010 1172 1268 1330 1342 1354 1395 1397 1398 1418 1481 1572 2170 2209 2251 2873 2914 2934 2943 2971 3006 3055", "structure_Å": "C1 0.00 0.00 4.28; H2 0.07 -1.10 4.32; H3 -0.54 0.31 5.19; H4 1.01 0.42 4.26; C5 -0.73 0.41 3.04; O6 -0.02 0.93 2.13; C7 -2.14 0.23 2.85; H8 -2.58 0.78 2.00; C9 -3.00 -0.51 3.61; C10 -4.45 -0.62 3.29; H11 -4.73 0.06 2.46; H12 -4.71 -1.65 2.98; H13 -5.07 -0.37 4.16; O14 -2.55 -1.21 4.68; Si15 -3.23 -2.52 5.49; H16 -3.56 -3.59 4.53; H17 -4.45 -2.09 6.23; H18 -2.17 -2.93 6.43; Ru(s) -0.18 1.11 0.09"}}, "notes": ["SiH3OC(CH3)(CHC(CH3)(O))* is taken as it lands from the gas, with no full bond from its Si to the slab. A form with one may be much lower, and may be the one in which it lands on another face."], "doubts": ["Some of these results are doubtful; see the notes after them."], "notes_on_the_results": {"doubts": ["On PET-MAD the molecule broke as it landed in 97 of 112 tries, so it probably also has a faster way to split than this one."]}, "run_times": ["a search for a fragment's poses with the learned potential PET-MAD (74 atoms): 868 s on 16 vCPUs (AMD EPYC).", "a search for a step's saddles with the learned potential PET-MAD (74 atoms): 1,345 s on 16 vCPUs (Intel Xeon).", "rev-vdW-DF2 search for a saddle and its ends in our DFT code, with the learned potential PET-MAD choosing the steps, 3 runs (74 atoms): 151 to 3,315 s each on 16 vCPUs (AMD EPYC, Intel Xeon).", "rev-vdW-DF2 relaxation of a slab in our DFT code (56 atoms): 27 s on 16 vCPUs (AMD EPYC).", "rev-vdW-DF2 single point on a slab in our DFT code, with a search for lower electronic states, 3 runs (56 to 74 atoms): 24 to 397 s each on 16 vCPUs (Intel Xeon).", "r²SCAN+rVV10 single point on a slab in our DFT code, with a search for lower electronic states, 2 runs (56 to 74 atoms): 128 to 152 s each on 16 vCPUs (AMD EPYC).", "optB88-vdW single point on a slab in our DFT code, with a search for lower electronic states, 2 runs (56 to 74 atoms): 43 to 146 s each on 16 vCPUs (AMD EPYC, Intel Xeon).", "RPBE single point on a slab in our DFT code, with a search for lower electronic states, 2 runs (56 to 74 atoms): 32 to 123 s each on 16 vCPUs (AMD EPYC, Intel Xeon).", "searches for saddles and their ends with a learned potential, and not DFT (74 atoms): 20 s on one shared H100.", "rev-vdW-DF2 relaxation of a held top in our DFT code, with the learned potential PET-MAD choosing the steps (74 atoms): 111 s on 16 vCPUs (Intel Xeon).", "rev-vdW-DF2 force constants of an adsorbate by finite differences in our DFT code, 3 runs (74 atoms): 455 to 1,515 s each on 16 vCPUs (AMD EPYC, Intel Xeon)."]}